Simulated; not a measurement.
{"formula": "In4SnSe7", "space_group": "Pmn2_1", "property": "relaxed structure and formation energy", "method": {"name": "r²SCAN+rVV10", "program": "dft"}, "notes": ["A learned potential took the relaxation's first steps, and DFT finished it. No distortion of lower symmetry was looked for, except any that an order of spins or orbitals brings, so the crystal may be unstable against one.", "The values with spin–orbit coupling rest on a further run, with no atom moved. All the others leave it out.", "The hull is built from a list of measured and predicted phases of these elements, in the same method. Most of those were relaxed by a learned potential and then loosely by DFT, which in a few left the potential's cell as it was.", "A label such as In1 counts that element's sites, in the structure's order.", "The formation energy is relative to fcc In, grey Sn and trigonal Se.", "The gap in r²SCAN+rVV10 is typically 20 to 30% too narrow, by our tests."], "values": {"formation_energy_eV_per_atom": -0.609, "energy_above_hull_meV_per_atom": 32, "cohesive_energy_eV_per_atom": 3.36, "band_gap_eV": 1.78, "gap_is_direct": false, "least_direct_gap_eV": 1.83, "density_g_per_cm3": 5.12, "volume_Å3_per_atom": 30.59, "magnetic_order": "none", "formation_energy_with_spin_orbit_eV_per_atom": -0.607, "band_gap_with_spin_orbit_eV": 1.76, "least_direct_gap_with_spin_orbit_eV": 1.8, "dimensions_of_bonding": 3, "is_polar": true, "nearest_neighbours_Å": {"In–Se": 2.52, "Sn–Se": 2.76}, "neighbours": {"In1 and In2": "4 Se at 2.52 to 2.65 Å [InSe₄ tetrahedron, angles 102 to 119°]", "Sn": "3 Se (2 at 2.76 and 1 at 2.83 Å) [SnSe₃ trigonal pyramid]", "Se1 and Se2": "2 In at 2.61 to 2.65 Å and 1 Sn at 2.76 to 2.83 Å", "Se3": "2 In at 2.52 and 2.53 Å (101° apart)", "Se4": "3 In (2 at 2.63 and 1 at 2.64 Å)"}, "shortest_distances_of_other_pairs_Å": {"In–In": 3.89}, "lowest_mixture_of_other_formulas": [{"formula": "In2Se3", "space_group": "I4_1/amd", "share_of_atoms": 0.833, "formation_energy_eV_per_atom": -0.674, "structure_is_by_analogy": true}, {"formula": "SnSe", "space_group": "Pnma", "share_of_atoms": 0.167, "formation_energy_eV_per_atom": -0.478, "structure_is_from": "the Materials Project"}], "energy_above_that_mixture_meV_per_atom": 32}, "structure": {"cell": {"a": 16.067, "b": 6.985, "c": 6.542}, "sites": [["In", "4b", 0.1227, 0.1564, 0], ["In", "4b", 0.2462, 0.6766, 0.0014], ["Sn", "2a", 0, 0.4536, 0.5313], ["Se", "2a", 0, 0.3805, 0.106], ["Se", "4b", 0.1124, 0.1615, 0.5961], ["Se", "4b", 0.1123, 0.8178, 0.1345], ["Se", "4b", 0.2341, 0.6858, 0.5988]], "relaxed_in": "r²SCAN+rVV10", "before_relaxation": {"source": "a calculated one from the Alexandria database", "space_group": "Pmn2_1", "cell": {"a": 16.336, "b": 7.191, "c": 6.691}, "sites": [["In", "4b", 0.1235, 0.1585, 0], ["In", "4b", 0.2456, 0.6778, 0.0023], ["Sn", "2a", 0, 0.4384, 0.5288], ["Se", "2a", 0, 0.3762, 0.1067], ["Se", "4b", 0.1142, 0.1593, 0.5995], ["Se", "4b", 0.1143, 0.8258, 0.1356], ["Se", "4b", 0.2358, 0.6784, 0.6022]]}}, "notes_on_the_results": {"notes": ["Through its 4 Se, In1 shares corners with 5 In (In–Se–In 98 to 104°) and 2 Sn. Through its 4 Se, In2 shares corners with 6 In (In–Se–In 101 to 104°) and 1 Sn. Through its 3 Se, Sn shares corners with 6 In.", "Another structure of this formula, one built by analogy with a form of Ga₄SnSe₇, in space group Pc, lies 10 meV per atom below the crystal. That structure has a formation energy of −0.619 eV per atom and 31.0 Å³ per atom, and is listed with 24 atoms in its primitive cell. On its own mesh of k-points, that structure's gap is 1.8 eV in r²SCAN+rVV10.", "No moments survive from a start with parallel spins.", "The band gap is indirect, from the zone-boundary point k = (0, 0.5, 0) to Γ. The least direct gap lies at Γ. Here k is in the reciprocal axes of the conventional cell."], "on_the_method": {"known_error": "On compounds with a large volume per atom in our tests, it missed measured formation enthalpies by 0.06 eV per atom and volumes by 1.7% on average. Its competing phases and elements may have used any of our builds. Put on one zero, their energies agreed within 0.13 meV per atom in nine of ten, but about one magnetic run in fifty ended in another state."}}, "run_times": {"relaxation_and_ground_state": ["The learned potential PET-MAD, first guess at the structure, which DFT may not use (24 atoms): 13 s on 4 vCPUs (AMD EPYC).", "r²SCAN+rVV10 single point, 2 runs (24 atoms): 12 s (18 k-points, spin-polarised) and 36 s (60 k-points) on 16 vCPUs.", "r²SCAN+rVV10 single point (24 atoms, 8 k-points): 14 s on 4 vCPUs (AMD EPYC).", "r²SCAN+rVV10 relaxation (24 atoms, 18 k-points, 6 steps): 17 s on 16 vCPUs (AMD EPYC).", "r²SCAN+rVV10 single point with band energies, 2 runs (24 atoms, 18 k-points): 23 s (bands at 37 k-points) and 26 s (bands at 8 k-points) on 16 vCPUs.", "r²SCAN+rVV10+SOC single point with band energies (24 atoms, 8 k-points, bands at 11 k-points): 44 s on 16 vCPUs (AMD EPYC).", "Together these used 44 vCPU-minutes."]}}